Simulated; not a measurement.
{"formula": "Ag2MgF5", "space_group": "Pbcn", "property": "magnetic moments under pressure", "method": {"name": "r²SCAN, from cells of slightly less and more volume with the shape and atoms relaxed, at 0 K", "program": "dft", "known_error": "In our tests of r²SCAN on three strongly magnetic metals, the net moment's fall with pressure was within 12% of the measured one in two of them, but three times too small in YFe₂, and in 29 crystals whose d ln m/d ln V was 1 or more, another meta-GGA found no magnetic order in half, and typically differed by a factor of two in the rest."}, "notes": ["The remaining notes are on the crystal's structure and ground state.", "Without a U, r²SCAN can turn an insulating oxide or halide with moments into a metal.", "r²SCAN can give a metal moments that are too large, or that the real one lacks, and can choose the wrong order."], "values": {"log_moment_slope_with_log_volume": 0.02, "hydrostatic_bulk_modulus_GPa": 32.6}, "structure": {"cell": {"a": 8.228, "b": 10.079, "c": 5.485}, "sites": [["Ag", "8d", 0.1305, 0.1389, 0.0676], ["Mg", "4c", 0, 0.5639, 0.25], ["F", "4c", 0, 0.963, 0.25], ["F", "8d", 0.1117, 0.4229, 0.4297], ["F", "8d", 0.1822, 0.3118, 0.8461]], "relaxed_in": "r²SCAN", "starting_structure": "a calculated one from the Alexandria database"}, "ground_state": {"method": "r²SCAN", "program": "dft", "energy_above_hull_meV_per_atom": 104, "magnetic_order": "ferromagnetic"}, "notes_on_the_results": {"notes": ["With 2% less and more volume (steps of 0.02 in ln V), and the shape and atoms relaxed, in the same magnetic order, the pressure changes by +0.51 and −0.79 GPa, which is a bulk modulus of 32.6 GPa. Each 1% of volume changes a by 0.21%, b by 1.11% and c by −0.33%.", "The integral of the spin density's size, which is 0.14 μB per atom, changes by −0.04% when squeezed and by +0.05% when stretched, so d ln m/d ln V is 0.02. The net moment doesn't change."]}, "run_times": {"this_property": ["r²SCAN relaxation in a fixed cell, 8 runs (32 atoms, 200 k-points, spin-polarised): from 93 s (4 steps) to 3.3 min (5 steps) on 16 vCPUs (Intel Xeon), summing to 19 min."]}}